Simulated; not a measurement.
{"property": "hyperfine couplings of a paramagnetic defect, as ESR and ENDOR would see them", "host": "diamond", "formula": "C", "defect": "Cr on a site of C", "symbol": "Cr_C", "charge": 0, "spin_S": "1", "method": "Every coupling is calculated by DFT, and not measured, in the plane-wave PAW program VASP 6.6.1 (a patched build), with the tensors as in Szász, Hornos, Marsman and Gali (Phys. Rev. B 88, 075202). Each is under its method's name: the screened hybrid HSE06; DD-PBE0, an unscreened hybrid with a share of 1/ε∞ = 0.173 of exact exchange (with ε∞ from r²SCAN in our DFT code); the meta-GGA r²SCAN; or the GGA PBEsol. With less exact exchange a trapped carrier tends to spread further. The cell has 216 sites, on r²SCAN's lattice from our DFT code, with the Γ point alone, a cutoff of 400 eV and the PAW files C and Cr_pv. The starting structure and the spin came from an earlier search over sites, shapes and spins, in r²SCAN and HSE06 in our DFT code. HSE06 relaxed it at that spin, aiming at forces under 0.05 eV/Å. Each method was then made self-consistent at that one structure and spin, from HSE06's orbitals. The contact term includes VASP's perturbative term for the core's polarisation at C and Cr, which VASP finds with a GGA's potential in every method. No zero-field splitting is given, since this method can't give one for spins on heavier atoms or on separate anions. The calculation is scalar-relativistic, with no spin–orbit coupling, and so has no g shift and no orbital term. It has no vibrations either. Nuclear spins, moments and abundances are from EasySpin's table, after Stone (IAEA INDC(NDS)-0658 and 0650).", "lab_check": "For transition-metal guests' own nuclei, the method missed its check against 28 measured couplings: HSE06's median error in a coupling's size was 39%, with 8 within 30%. DD-PBE0's was 39%, r²SCAN's 51% and PBEsol's 48%. Even the 16 d³ and d⁵ ions of V to Fe, which have little orbital moment, were all too small in size in HSE06, by 30 to 57%. The 5 d⁷ and d⁸ ions of Co, Ni and Cu, whose orbital term is left out, were all too large, by 15 to 216%. For nuclei other than transition-metal guests' own, the method passed its check against 73 measured couplings of 45 centres: HSE06's median error in a coupling's size was 7%, with 65 within 30%. DD-PBE0's was 7%, r²SCAN's 10% and PBEsol's 19%. HSE06's median error in 16 measured quadrupole couplings' sizes was 8%, and 58 of 71 centres had the point group of their source's model. Signs weren't checked, and many of the measured values were read from abstracts or from others' tables. Another 8 measured centres have no finished calculation.", "known_error": "In tests in HSE06 on a few centres, the largest coupling of the atom with the most spin changed by up to 7% in a cell twice as large (5 centres, in SiC, AlN, Si₃N₄ and HfO₂), by up to 3% with a higher cutoff and finer grids (9 centres), and by under 1% when relaxed further (10). In the first two of those tests, weaker couplings changed by up to 11% and 6%. All of those were at the Γ point. For five more centres in smaller cells of InGaZnO₄, In₂O₃ and ZnO, three of them at a mean-value point, the higher cutoff and finer grids changed none by over 4%. In narrower gaps the spin reaches further, and the errors are larger: for Se⁺ in Si, in PBEsol, 512 sites on a mesh changed the nearest Si's coupling by about 20%, and a weaker one by over a factor of two. Each PAW file was tested on a few small radicals or free ions, against all-electron X2C in PySCF in the same functional, with the coupling's operator by our own code. Each isotope below has VASP's error in a for the worst test with s-like spin, and for the worst with pure p or d spin, whose a comes from polarisation alone, where there was such a test. Those errors are percentages of the all-electron HSE06 value, and a positive one lies on the side away from zero. With p or d spin, much of r²SCAN's and PBEsol's difference from HSE06 in a is this error in the core's treatment, so b and the atoms' spins compare the functionals more fairly. The field gradients weren't tested in that way. Quadrupole couplings of B, Zn, Ga, Ge and In may be somewhat off. Searching 47 defects again, with three times the random moves, found a state that was over 0.1 eV lower at 5 of their 154 stable charges (3%), all in oxides.", "definitions": "Couplings are for H = S·A·I, with the state's whole spin S, and include the sign of the isotope's magnetic moment. The isotropic part a is the contact term. The axial part b is half of the dipolar principal value of largest size, so an axial tensor has a + 2b along its axis and a − b across it. At g = 2, 28.0 MHz splits a line by 1 mT. Vzz is the electric field gradient's principal value of largest size, and η is |Vxx − Vyy|/|Vzz|. In the methods other than HSE06, b and Vzz are from the principal values whose axes lie nearest to HSE06's. An atom's spin is the net spin, in electrons, of all the space that is nearer to it than to any other atom, so a vacancy's is shared among its neighbours. The parts by angular momentum are those within its PAW sphere, which misses much of a diffuse orbital and can take in some of a neighbour's. Places are in Å from the defect's middle. They and the axes are in the Cartesian frame of the primitive cell below. A small v is a vacancy.", "notes": ["Spin lies in the d shell of Cr. Except in high-spin d⁵ and octahedral d³, the missing orbital term can change its couplings by up to a factor of three, or even their sign.", "A list of an atom's neighbours stops at twelve, so more can lie within its range of lengths."], "structure_in_HSE06": {"in_words": "One Cr lies on a 4-fold site of C, with 12 C at 1.78 to 2.57 Å.", "atoms_as_element_x_y_z_spin": ["Cr 0.00 0.00 0.00 1.98", "C -1.03 1.03 -1.03 -0.03", "C 1.03 1.03 1.03 -0.03", "C -1.03 -1.03 1.03 -0.03", "C 1.03 -1.03 -1.03 -0.03"]}, "spin_on_all_atoms_by_element": {"HSE06": {"C": 0.02, "Cr": 1.98}, "DD-PBE0": {"C": 0.08, "Cr": 1.92}, "r²SCAN": {"C": 0.13, "Cr": 1.87}, "PBEsol": {"C": 0.2, "Cr": 1.8}}, "isotopes": {"⁵³Cr": {"I": "3/2", "γ/2π_MHz/T": -2.411, "Q_barn": -0.15, "natural_abundance_percent": 9.501, "tests_on_radicals": {"with pure d spin": {"all_electron_a_in_HSE06_MHz": 62.9, "VASP's_error_percent": {"HSE06": 1, "r²SCAN": 27, "PBEsol": 7}}}}, "¹³C": {"I": "1/2", "γ/2π_MHz/T": 10.708, "natural_abundance_percent": 1.07, "tests_on_radicals": {"with s-like spin": {"all_electron_a_in_HSE06_MHz": 288, "VASP's_error_percent": {"HSE06": 1, "r²SCAN": 9, "PBEsol": 5}}, "with pure p spin": {"all_electron_a_in_HSE06_MHz": 83.2, "VASP's_error_percent": {"HSE06": 5, "r²SCAN": 40, "PBEsol": 19}}, "VASP's_error_in_b_in_HSE06_percent": 3}}}, "about_the_shells": "No symmetry was imposed on the runs. The approximate point group has those of the crystal's operations that keep the nearby atoms within 0.07 Å (0.2 Å in a flexible network, if its bonds match), and the main spins and their couplings within 15%, in HSE06 or on a mesh if one was run. Spins and tensors are averaged over it, since the supercell and its k-point often have less symmetry than the defect. Where they split like nuclei by more than that, the group found is too low. A shell is the nuclei of one element that lie about as far from the defect's middle and whose principal values match within about 5% of the largest, by symmetry or by chance. Its values are their mean, and its place, neighbours and axis are those of one of them. Only the defect's own atoms, those with the most spin and the most strongly coupled are given, and none that lies nearly as close to the defect's image in the next cell. The values are for one frozen structure, whose spin can be gathered on fewer atoms than ESR finds. A real centre that hops or tunnels between like distortions shows their average, and one on another of the host's sites may differ.", "approximate_point_group": "Td", "shells": [{"nucleus": "⁵³Cr", "count": 1, "role": "the defect's own and the one with the most spin in HSE06", "place_Å": "0.00 0.00 0.00", "neighbours": "12 C at 1.78 to 2.57 Å", "spin_on_each_atom": {"HSE06": 1.977, "DD-PBE0": 1.923, "r²SCAN": 1.872, "PBEsol": 1.803}, "spin_in_its_sphere_in_HSE06": {"s": 0.016, "p": -0.016, "d": 2.01}, "isotropic_a_MHz": {"HSE06": 7.29, "DD-PBE0": 7.76, "r²SCAN": -1.53, "PBEsol": 9.66}, "core's_part_of_a_in_HSE06_MHz": 54.1, "axial_b_MHz": {"HSE06": 0.0, "DD-PBE0": 0.0, "r²SCAN": 0.0, "PBEsol": 0.0}, "principal_values_in_HSE06_MHz": [7.29, 7.29, 7.29], "quadrupole_coupling_eQVzz/h_MHz": {"HSE06": 0.0, "DD-PBE0": 0.0, "r²SCAN": 0.0, "PBEsol": 0.0}}, {"nucleus": "¹³C", "count": 4, "place_Å": "-1.03 1.03 -1.03", "from_the_nearest_atom_with_the_most_spin_Å": 1.78, "neighbours": "3 C at 1.50 to 1.51 Å and 1 Cr at 1.78 Å", "spin_on_each_atom": {"HSE06": -0.034, "DD-PBE0": -0.024, "r²SCAN": -0.018, "PBEsol": -0.006}, "spin_in_its_sphere_in_HSE06": {"s": -0.007, "p": -0.051}, "isotropic_a_MHz": {"HSE06": -20.0, "DD-PBE0": -17.7, "r²SCAN": -17.1, "PBEsol": -13.8}, "core's_part_of_a_in_HSE06_MHz": 5.43, "axial_b_MHz": {"HSE06": -0.81, "DD-PBE0": -0.42, "r²SCAN": -0.11, "PBEsol": 0.13}, "principal_values_in_HSE06_MHz": [-21.6, -19.2, -19.2], "axis_of_b_in_HSE06": "0.58 -0.58 0.58"}, {"nucleus": "¹³C", "count": 12, "place_Å": "-1.81 0.01 -1.82", "from_the_nearest_atom_with_the_most_spin_Å": 2.57, "neighbours": "4 C at 1.50 to 1.56 Å", "spin_on_each_atom": {"HSE06": 0.015, "DD-PBE0": 0.016, "r²SCAN": 0.018, "PBEsol": 0.017}, "spin_in_its_sphere_in_HSE06": {"s": 0.004, "p": 0.009}, "isotropic_a_MHz": {"HSE06": 13.3, "DD-PBE0": 13.6, "r²SCAN": 15.5, "PBEsol": 15.3}, "core's_part_of_a_in_HSE06_MHz": -0.69, "axial_b_MHz": {"HSE06": 1.61, "DD-PBE0": 1.61, "r²SCAN": 1.64, "PBEsol": 1.6}, "principal_values_in_HSE06_MHz": [16.5, 11.7, 11.7], "axis_of_b_in_HSE06": "0.69 0.19 0.69"}, {"nucleus": "¹³C", "count": 12, "place_Å": "-2.68 0.89 0.89", "from_the_nearest_atom_with_the_most_spin_Å": 2.96, "neighbours": "4 C at 1.54 to 1.56 Å", "spin_on_each_atom": {"HSE06": -0.001, "DD-PBE0": -0.001, "r²SCAN": -0.001, "PBEsol": 0.0}, "spin_in_its_sphere_in_HSE06": {"p": -0.002}, "isotropic_a_MHz": {"HSE06": -0.83, "DD-PBE0": -0.71, "r²SCAN": -0.96, "PBEsol": -0.48}, "core's_part_of_a_in_HSE06_MHz": 0.16, "axial_b_MHz": {"HSE06": 0.81, "DD-PBE0": 0.8, "r²SCAN": 0.79, "PBEsol": 0.77}, "principal_values_in_HSE06_MHz": [-1.76, -1.54, 0.79], "axis_of_b_in_HSE06": "0.90 -0.30 -0.30"}, {"nucleus": "¹³C", "count": 6, "place_Å": "-3.56 0.00 0.00", "from_the_nearest_atom_with_the_most_spin_Å": 3.56, "neighbours": "4 C at 1.54 Å", "spin_on_each_atom": {"HSE06": 0.0, "DD-PBE0": 0.0, "r²SCAN": 0.0, "PBEsol": 0.0}, "isotropic_a_MHz": {"HSE06": 0.17, "DD-PBE0": 0.14, "r²SCAN": 0.18, "PBEsol": 0.04}, "core's_part_of_a_in_HSE06_MHz": -0.02, "axial_b_MHz": {"HSE06": 0.48, "DD-PBE0": 0.48, "r²SCAN": 0.48, "PBEsol": 0.47}, "principal_values_in_HSE06_MHz": [1.14, -0.33, -0.3], "axis_of_b_in_HSE06": "1.00 0.00 0.00"}, {"nucleus": "¹³C", "count": 12, "place_Å": "-2.70 0.89 -2.70", "from_the_nearest_atom_with_the_most_spin_Å": 3.92, "neighbours": "4 C at 1.52 to 1.55 Å", "spin_on_each_atom": {"HSE06": -0.002, "DD-PBE0": -0.001, "r²SCAN": -0.001, "PBEsol": 0.0}, "spin_in_its_sphere_in_HSE06": {"p": -0.001}, "isotropic_a_MHz": {"HSE06": -0.7, "DD-PBE0": -0.43, "r²SCAN": -0.34, "PBEsol": -0.02}, "core's_part_of_a_in_HSE06_MHz": 0.12, "axial_b_MHz": {"HSE06": 0.23, "DD-PBE0": 0.25, "r²SCAN": 0.27, "PBEsol": 0.29}, "principal_values_in_HSE06_MHz": [-1.0, -0.86, -0.24], "axis_of_b_in_HSE06": "0.70 -0.12 0.70"}, {"nucleus": "¹³C", "count": 12, "place_Å": "3.57 -1.79 -1.79", "from_the_nearest_atom_with_the_most_spin_Å": 4.38, "neighbours": "4 C at 1.54 to 1.55 Å", "spin_on_each_atom": {"HSE06": 0.0, "DD-PBE0": 0.0, "r²SCAN": 0.0, "PBEsol": 0.0}, "isotropic_a_MHz": {"HSE06": 0.27, "DD-PBE0": 0.28, "r²SCAN": 0.33, "PBEsol": 0.43}, "core's_part_of_a_in_HSE06_MHz": -0.01, "axial_b_MHz": {"HSE06": 0.22, "DD-PBE0": 0.22, "r²SCAN": 0.22, "PBEsol": 0.23}, "principal_values_in_HSE06_MHz": [0.71, 0.06, 0.03], "axis_of_b_in_HSE06": "0.85 -0.37 -0.37"}], "agreement_between_methods": {"about": "Each is against HSE06. The overlap is 1 − Σ|s − s′|/Σ(|s| + |s′|) over all atoms, and is 1 where their spins are the same. The counts and the mean are over the shells above that have a principal value of 5 MHz or more in HSE06, and the mean is of the changes' sizes, in the principal value whose axis lies nearest to that of HSE06's largest.", "DD-PBE0": {"overlap_of_the_atoms'_spins": 0.98, "shells_with_the_same_sign_of_a": "3 of 3", "same_strongest_shell": true, "mean_change_in_the_largest_principal_value_percent": 7}, "r²SCAN": {"overlap_of_the_atoms'_spins": 0.95, "shells_with_the_same_sign_of_a": "2 of 3", "same_strongest_shell": false, "mean_change_in_the_largest_principal_value_percent": 52}, "PBEsol": {"overlap_of_the_atoms'_spins": 0.92, "shells_with_the_same_sign_of_a": "3 of 3", "same_strongest_shell": false, "mean_change_in_the_largest_principal_value_percent": 27}}, "host_crystal": {"space_group": "Fd-3m", "primitive_cell_Å": ["0.0000 1.7799 -1.7799", "-1.7799 -1.7799 0.0000", "0.0000 1.7799 1.7799"], "supercell_matrix": [[-3, 0, 3], [-3, 0, -3], [-3, -6, -3]], "nearest_image_Å": 10.7}, "run_times": ["a rough start in PBEsol or PBEsol+U, an HSE06 relaxation, and the couplings in HSE06 and then in the three other methods, in VASP (216 atoms): 3,640 s on 16 vCPUs (Intel Xeon)."]}